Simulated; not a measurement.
{"formula": "C16H13N3S2", "space_group": "P2_1", "property": "spin–orbit splittings at the band edges", "method": {"name": "r²SCAN with spin–orbit coupling", "program": "dft", "known_error": "In our tests on 11 semiconductors with no atom heavier than tellurium, r²SCAN's split-off energies were typically 5% under the measured ones (in Carrier and Wei, arXiv:cond-mat/0403409), while its gaps are usually too narrow, and its spin splittings have had only one test against measurement (Sakano et al., arXiv:1205.3005)."}, "notes": ["The bands, and so the gap, were made self-consistent with spin–orbit coupling, with no atom moved.", "Coordinates of k are in the reciprocal axes of the conventional cell.", "The remaining notes are on the crystal's structure and ground state.", "In a crystal of molecules, the gap in r²SCAN+rVV10 was typically 35 to 45% narrower than by G₀W₀ in our tests."], "structure": {"cell": {"a": 7.42, "b": 5.811, "c": 16.033, "beta": 98.52}, "sites": [["C", "2a", 0.121, 0.0191, 0.0963], ["C", "2a", 0.1417, 0.7537, 0.6669], ["C", "2a", 0.1583, 0.0645, 0.0156], ["C", "2a", 0.1708, 0.7071, 0.7527], ["C", "2a", 0.1944, 0.5877, 0.6126], ["C", "2a", 0.1925, 0.8201, 0.1365], ["C", "2a", 0.2503, 0.5, 0.7841], ["C", "2a", 0.2653, 0.9142, 0.9757], ["C", "2a", 0.2757, 0.3785, 0.6436], ["C", "2a", 0.2843, 0.3232, 0.5081], ["C", "2a", 0.3028, 0.3348, 0.7303], ["C", "2a", 0.3036, 0.6687, 0.0972], ["C", "2a", 0.3092, 0.4818, 0.217], ["C", "2a", 0.3172, 0.2134, 0.4277], ["C", "2a", 0.3389, 0.7169, 0.0158], ["C", "2a", 0.3414, 0.2972, 0.2818], ["H", "2a", 0.0382, 0.1371, 0.1264], ["H", "2a", 0.0809, 0.9148, 0.6432], ["H", "2a", 0.1048, 0.2203, 0.9841], ["H", "2a", 0.1318, 0.8358, 0.7955], ["H", "2a", 0.1994, 0.1054, 0.4037], ["H", "2a", 0.2718, 0.4692, 0.8516], ["H", "2a", 0.2308, 0.1713, 0.2687], ["H", "2a", 0.2975, 0.9552, 0.9137], ["H", "2a", 0.3643, 0.1742, 0.7543], ["H", "2a", 0.4491, 0.4874, 0.3843], ["H", "2a", 0.425, 0.6026, 0.9858], ["H", "2a", 0.4343, 0.0965, 0.4417], ["H", "2a", 0.4676, 0.2062, 0.2743], ["N", "2a", 0.3258, 0.234, 0.5825], ["N", "2a", 0.3358, 0.3895, 0.3655], ["N", "2a", 0.3686, 0.4807, 0.1451], ["S", "2a", 0.1697, 0.7146, 0.2356], ["S", "2a", 0.1814, 0.596, 0.5038]], "relaxed_in": "r²SCAN+rVV10", "starting_structure": "a measured one from the Crystallography Open Database"}, "values": {"r²SCAN_gap_without_the_coupling_eV": 3.25, "r²SCAN_gap_with_the_coupling_eV": 3.25, "valence_top_at": "Γ", "conduction_bottom_at": "Γ", "valence_spin_splitting_meV": 0, "valence_spin_splitting_coefficient_α_eV_Å": "under 0.05", "conduction_spin_splitting_meV": 0, "conduction_spin_splitting_coefficient_α_eV_Å": "under 0.05"}, "ground_state": {"method": "r²SCAN+rVV10", "program": "dft", "energy_above_hull_meV_per_atom": 204, "magnetic_order": "none"}, "notes_on_the_results": {"notes": ["Without the coupling, neither edge is a threefold level that lies clear of the other bands, so no split-off energy is given.", "Spins at the valence edge: the band's two branches lie within 1 meV of each other. Near the zone-boundary point k = (0, 0, 0.5) they have no splitting that is linear in k, or one with a coefficient under 0.05 eV Å.", "Spins at the conduction edge: the band's two branches lie within 1 meV of each other. Near Γ they have no splitting that is linear in k, or one with a coefficient under 0.05 eV Å.", "The remaining notes are on the crystal's structure and ground state.", "Its volume ends 6% smaller than in the measured structure from which it began. The calculation leaves out thermal and zero-point expansion."]}, "run_times": {"this_property": ["r²SCAN single point, 2 runs (68 atoms): 8 s (18 k-points) and 26 s (60 k-points) on 16 vCPUs (AMD EPYC).", "r²SCAN single point with band energies, 2 runs (68 atoms, 18 k-points): 13 s (bands at 10 k-points) and 23 s (bands at 40 k-points) on 16 vCPUs (AMD EPYC).", "r²SCAN+SOC single point with band energies (68 atoms, 18 k-points, with a search for the band edges over many further k-points): 2.7 min on 16 vCPUs (AMD EPYC).", "Together these used 62 vCPU-minutes."]}}